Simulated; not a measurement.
{"formula": "Ba9Ge4O", "space_group": "I4/m", "property": "electric field gradients and quadrupole couplings", "method": {"name": "r²SCAN", "program": "dft", "known_error": "In our tests on 74 crystals, 83 quadrupole couplings of various elements lay typically 10% from the measured ones, and within 25% four times in five, though small ones can be far off."}, "notes": ["The gradients are for atoms at rest. Vzz is the tensor's principal value of largest size. A coupling is the size of eQVzz/h, for the isotope's tabulated quadrupole moment Q (Stone, IAEA, INDC(NDS)-0833, 2021). A site's number counts its element's sites in the structure's order."], "caution": "The crystal's structure or ground state is in some doubt; see the notes after the results.", "structure": {"cell": {"a": 13.49, "c": 5.592}, "sites": [["Ba", "2a", 0, 0, 0], ["Ba", "8h", 0.1203, 0.3544, 0], ["Ba", "8h", 0.329, 0.6071, 0], ["Ge", "8h", 0.0993, 0.7558, 0], ["O", "2b", 0, 0, 0.5]], "relaxed_in": "r²SCAN", "starting_structure": "a calculated one, made by putting other elements into a structure from the Materials Project or the Crystallography Open Database and relaxing it with the learned potential PET-OMat"}, "values": {"sites": {"Ba1": {"Vzz_1e21_V_per_m2": -5.69, "asymmetry": 0.0, "isotope": "137Ba", "quadrupole_coupling_size_MHz": 32.5, "highest_NQR_line_MHz": 16.2}, "Ba2": {"Vzz_1e21_V_per_m2": 10.3, "asymmetry": 0.46, "isotope": "137Ba", "quadrupole_coupling_size_MHz": 58.5, "highest_NQR_line_MHz": 30.3}, "Ba3": {"Vzz_1e21_V_per_m2": -8.94, "asymmetry": 0.67, "isotope": "137Ba", "quadrupole_coupling_size_MHz": 51.0, "highest_NQR_line_MHz": 27.4}, "Ge": {"Vzz_1e21_V_per_m2": -2.82, "asymmetry": 0.58, "isotope": "73Ge", "quadrupole_coupling_size_MHz": 13.4, "highest_NQR_line_MHz": 2.17}, "O": {"Vzz_1e21_V_per_m2": 0.036, "asymmetry": 0.0, "Vzz_axis": "along c (towards a neighbouring Ba)", "isotope": "17O", "quadrupole_coupling_size_MHz": 0.022, "highest_NQR_line_MHz": 0.007}}}, "ground_state": {"method": "r²SCAN", "program": "dft", "energy_above_hull_meV_per_atom": 31, "magnetic_order": "none"}, "notes_on_the_results": {"notes": ["By Löwdin's projections, O's p orbital along the axis of Vzz holds 1.66 electrons, and the two across it 1.66 each on average. These counts move charge from anions to cations, so they compare only between sites with like neighbours, and to about 0.03 electron. So small an imbalance says little about the gradient.", "The remaining notes are on the crystal's structure and ground state.", "In r²SCAN, a gap as narrow as this crystal's is often half the real one, or less."]}, "run_times": {"this_property": ["r²SCAN single point with electric field gradients (14 atoms, 81 k-points): 9 s on 4 vCPUs (AMD EPYC).", "r²SCAN single point (14 atoms, 81 k-points): 33 s on 4 vCPUs (AMD EPYC).", "Together these used 2.8 vCPU-minutes."]}}